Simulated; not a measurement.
{"formula": "GaN", "space_group": "P6_3mc", "property": "the optical frequencies, with the atoms that move in each", "method": {"name": "lattice dynamics at Γ, starting from the crystal as relaxed in r²SCAN+D3", "program": "our DFT code", "run_in": "r²SCAN+D3", "as_run": ["Our DFT code calculated the vibrations at Γ by perturbation theory in r²SCAN+D3, for the relaxed crystal."], "in_general": "The harmonic frequencies at the zone centre of the primitive cell are calculated in the ground state's own method and magnetic order, for a metal or an insulator. They leave out the longitudinal shift, anharmonicity and the rest of the zone, so they can't show that a crystal is stable. Against 15 or more crystals' measurements, r²SCAN's and HSE06's highest frequency was typically 2 or 3% off, more if soft. Our DFT code gives the force constants, or VASP the forces on displaced atoms, from which our own scripts take them. The scripts impose the crystal's symmetry and the acoustic sum rule, and find the modes."}, "notes": ["Our DFT code calculated the vibrations at Γ by perturbation theory in r²SCAN+D3, for the relaxed crystal."], "values": {"lowest_optical_vibration_at_Γ_in_cm⁻¹": 142, "highest_vibration_at_Γ_without_the_longitudinal_shift_in_cm⁻¹": 704}, "structure": {"cell": {"a": 3.174, "c": 5.168}, "sites": [["Ga", "2b", "1/3", "2/3", 0], ["N", "2b", "1/3", "2/3", 0.3768]], "relaxed_in": "r²SCAN+D3", "starting_structure": "a calculated one from the Materials Project"}, "notes_on_the_results": {"notes": ["Optical vibrations at Γ in cm⁻¹, each with the element that has the largest share of its kinetic energy: 142 (×2, 88% Ga), 338 (100% Ga), 538 (83% N), 561 (×2, 83% N), 572 (×2, 88% N), 704 (100% N). In a polar crystal these are the transverse frequencies.", "Each element's frequency in cm⁻¹, if one of its atoms moved in every primitive cell, all in step, with the other atoms held, as a root mean square over sites and directions: Ga 252 and N 554. That leaves out the forces between an atom and its own copies, the nearest 3.2 Å away, so an atom that moved alone could be far faster. The root mean square of all the frequencies at Γ, with the three acoustic ones as zero, is 430 cm⁻¹."]}, "run_times": {"this_calculation": ["Our DFT code, r²SCAN+D3 DFPT Γ-point phonons with their ground state (4 atoms, 486 k-points): 25 s on 4 vCPUs (Intel Xeon)."]}}